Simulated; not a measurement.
{"formula": "Hf2NbGe2", "space_group": "P4/mbm", "property": "electric field gradients and quadrupole couplings", "method": {"name": "r²SCAN", "program": "dft", "known_error": "In our tests on 74 crystals, 83 quadrupole couplings of various elements lay typically 10% from the measured ones, and within 25% four times in five, though small ones can be far off."}, "notes": ["The gradients are for atoms at rest. Vzz is the tensor's principal value of largest size. A coupling is the size of eQVzz/h, for the isotope's tabulated quadrupole moment Q (Stone, IAEA, INDC(NDS)-0833, 2021).", "Spin–orbit coupling is left out, which can move the gradients at and beside Hf. In our tests it moved some heavy elements' by next to nothing, and Bi's in Bi₂Se₃ by over half."], "caution": "Some of these results are doubtful; see the notes after them.", "values": {"sites": {"Hf": {"Vzz_1e21_V_per_m2": -9.6, "asymmetry": 0.41, "isotope": "177Hf", "quadrupole_coupling_size_MHz": 782, "highest_NQR_line_MHz": 165}, "Nb": {"Vzz_1e21_V_per_m2": -0.87, "asymmetry": 0.0, "Vzz_axis": "along c", "isotope": "93Nb", "quadrupole_coupling_size_MHz": 6.71, "highest_NQR_line_MHz": 1.12}, "Ge": {"Vzz_1e21_V_per_m2": 7.22, "asymmetry": 0.36, "isotope": "73Ge", "quadrupole_coupling_size_MHz": 34.2, "highest_NQR_line_MHz": 5.64}}}, "structure": {"cell": {"a": 6.933, "c": 3.744}, "sites": [["Hf", "4g", 0.1735, 0.6735, 0], ["Nb", "2b", 0, 0, 0.5], ["Ge", "4h", 0.3703, 0.8703, 0.5]], "relaxed_in": "r²SCAN", "starting_structure": "a calculated one from the Alexandria database"}, "ground_state": {"method": "r²SCAN", "program": "dft", "energy_above_hull_meV_per_atom": 0, "magnetic_order": "none"}, "notes_on_the_results": {"notes": ["By Löwdin's projections, Nb's d orbitals hold 4.35 electrons, and dxy + dx²−y² − (dxz + dyz)/2 − dz² is −0.04, with z along the axis of Vzz. These counts move charge from anions to cations, so they compare only between sites with like neighbours, and to about 0.03 electron. A positive imbalance makes Vzz more positive, but uneven p orbitals, which aren't counted, often outweigh it.", "At Hf and Ge, a coarser mesh of k-points may change the gradient by up to a quarter, or by 0.04 × 10²¹ V/m² where it is small."]}, "run_times": {"this_property": ["r²SCAN single point with electric field gradients, 2 runs (10 atoms): 15 s (1,078 k-points) and 22 s (2,156 k-points) on 16 vCPUs (AMD EPYC).", "r²SCAN single point (10 atoms, 450 k-points): 40 s on 4 vCPUs (AMD EPYC).", "Together these used 13 vCPU-minutes."]}}